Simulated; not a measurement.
{"formula": "Ba5V5O14", "space_group": "C2", "property": "relaxed structure and formation energy", "method": {"name": "r²SCAN+U (U = 1 eV on V)", "program": "dft", "known_error": "On oxides and halides with a U in our tests, it missed measured formation enthalpies by 0.03 eV per atom and volumes by 1% on average. Its competing phases and elements may have used one too. Put on one zero, their energies agreed within 0.13 meV per atom in nine of ten, but about one magnetic run in fifty ended in another state."}, "notes": ["A learned potential took the relaxation's first steps, and DFT finished it. No distortion of lower symmetry was looked for, except any that an order of spins or orbitals brings, so the crystal may be unstable against one.", "The hull is built from a list of measured and predicted phases of these elements, in the same method. Most of those were relaxed by a learned potential and then loosely by DFT, which in a few left the potential's cell as it was.", "The energies of the metals with a U, and of O₂, F₂ and Cl₂, each have a shift that is fitted to measured formation enthalpies.", "A label such as Ba1 counts that element's sites, in the structure's order.", "The formation energy is relative to bcc Ba, V's fitted energy and O₂'s fitted energy.", "In our tests on oxides, the gap in r²SCAN with a U missed measured ones by 0.5 eV on average, and was about as often too wide as too narrow.", "r²SCAN+U can choose the wrong magnetic order, or give one to a crystal that really has none."], "caution": "Some of these results are doubtful; see the notes after them.", "structure": {"cell": {"a": 10.009, "b": 5.782, "c": 12.004, "beta": 90.45}, "sites": [["Ba", "2a", 0, 0, 0], ["Ba", "4c", 0.1674, 0.5317, 0.7672], ["Ba", "4c", 0.1662, 0.5331, 0.4243], ["V", "2b", 0, 0.0288, 0.5], ["V", "4c", -0.0003, 0.0315, 0.7129], ["V", "4c", 0.1671, 0.5338, 0.1298], ["O", "4c", 0.0732, 0.2586, 0.6034], ["O", "4c", 0.0791, 0.8087, 0.599], ["O", "4c", 0.0841, 0.2816, 0.1795], ["O", "4c", 0.0826, 0.7762, 0.1972], ["O", "4c", 0.1514, 0.0359, 0.3942], ["O", "4c", 0.1659, 0.0356, 0.8075], ["O", "4c", 0.1712, 0.6029, 0.9914]], "relaxed_in": "r²SCAN+U (U = 1 eV on V)", "before_relaxation": {"source": "a calculated one from the Materials Project", "space_group": "C2", "cell": {"a": 10.18, "b": 5.894, "c": 12.146, "beta": 90.26}, "sites": [["Ba", "2a", 0, 0, 0], ["Ba", "4c", 0.1673, 0.537, 0.7674], ["Ba", "4c", 0.1667, 0.5384, 0.4244], ["V", "2b", 0, 0.0331, 0.5], ["V", "4c", 0.0005, 0.0367, 0.7131], ["V", "4c", 0.1666, 0.5385, 0.1286], ["O", "4c", 0.074, 0.2638, 0.6022], ["O", "4c", 0.0786, 0.8109, 0.5975], ["O", "4c", 0.082, 0.2865, 0.1787], ["O", "4c", 0.082, 0.7825, 0.1978], ["O", "4c", 0.1511, 0.0421, 0.3958], ["O", "4c", 0.1664, 0.0388, 0.8063], ["O", "4c", 0.1723, 0.617, 0.9899]]}}, "values": {"formation_energy_eV_per_atom": -2.897, "energy_above_hull_meV_per_atom": 1, "band_gap_eV": 0.52, "gap_is_direct": true, "least_direct_gap_eV": 0.52, "density_g_per_cm3": 5.57, "volume_Å3_per_atom": 14.47, "magnetic_order": "ferromagnetic", "kind_of_order_is_decided_in_this_method": false, "net_moment_μB_per_formula_unit": 7.0, "dimensions_of_bonding": 3, "is_polar": true, "nearest_neighbours_Å": {"V–O": 1.71, "Ba–O": 2.66}, "neighbours": {"Ba1": "10 O (8 at 2.82 to 2.87 and 2 at 3.34 Å) [2 more O at 3.89 Å]", "Ba2": "10 O at 2.66 to 2.98 Å", "Ba3": "12 O at 2.78 to 3.38 Å [BaO₁₂ anticuboctahedron]", "V1": "6 O (2 at 1.91, 2 at 1.96 and 2 at 1.99 Å) [VO₆ octahedron, angles 82 to 96°]", "V2": "6 O at 1.98 to 2.12 Å [VO₆ octahedron, angles 80 to 96°]", "V3": "4 O (1 at 1.71, 1 at 1.78 and 2 at 1.83 Å) [VO₄ tetrahedron, angles 104 to 122°]", "O1, O2 and O5": "2 V at 1.91 to 2.04 Å (80 to 81° apart) and 4 Ba at 2.66 to 2.94 Å", "O3": "2 V at 1.78 and 2.12 Å (162° apart) and 4 Ba (3 at 2.82 to 2.98 and 1 at 3.38 Å)", "O4 and O6": "2 V at 1.83 to 2.01 Å (170 to 174° apart) and 4 Ba at 2.82 to 3.26 Å", "O7": "1 V at 1.71 Å and 3 Ba (1 at 2.72, 1 at 2.87 and 1 at 3.34 Å)"}, "shortest_distances_of_other_pairs_Å": {"V–V": 2.56, "Ba–V": 3.39, "Ba–Ba": 3.8}, "lowest_mixture_of_other_formulas": [{"formula": "Ba3V2O8", "space_group": "R-3m", "share_of_atoms": 0.893, "formation_energy_eV_per_atom": -3.077, "structure_is_from": "the Materials Project"}, {"formula": "BaV10O15", "space_group": "Cmce", "share_of_atoms": 0.059, "formation_energy_eV_per_atom": -2.559, "structure_is_from": "the Materials Project"}, {"formula": "V", "share_of_atoms": 0.048}], "energy_above_that_mixture_meV_per_atom": 1}, "notes_on_the_results": {"notes": ["Through its 10 O, Ba1 shares faces with 4 Ba and 2 V, edges with 2 Ba and 4 V, and corners with 10 Ba and 2 V. Through its 10 O, Ba2 shares faces with 6 Ba and 3 V, edges with 1 Ba and 3 V, and corners with 6 Ba and 4 V. Through its 12 O, Ba3 shares faces with 7 Ba and 7 V, and corners with 9 Ba and 3 V. Through its 6 O, V1 shares faces with 6 Ba and 2 V, and corners with 6 Ba. Through its 6 O, V2 shares faces with 7 Ba and 1 V, and corners with 3 Ba and 3 V (V–O–V 162 to 174°). Through its 4 O, V3 shares a face with 1 Ba, edges with 5 Ba, and corners with 2 Ba and 3 V (V–O–V 162 to 174°).", "Another structure of this formula, one from the Materials Project in space group P-3m1, lies 2 meV per atom above the crystal, which counts as a tie, and has nearly the same volume.", "The lowest calculated mixture of competing phases rests on the fitted energy of V, with which that metal's compounds are usually off by 0.1 eV for each of its atoms, and seldom by over 0.3. Alloys and other metal-rich compounds of V are left out in r²SCAN+U, and one of them might lower the mixture.", "The magnetic order is undecided, since the lowest states are too close to rank with confidence.", "The gap depends on the order: in r²SCAN+U and on the same k-points, another state, with opposed spins and no net moment, has a gap that is 0.06 eV wider.", "Occupations of the d shells' natural orbitals, out of 1 for each spin, with U = 1 eV on V: V1, majority 0.97, 0.36, 0.35, 0.32, 0.23 and minority 0.30, 0.29, 0.17, 0.16, 0.12; V2, majority 0.95, 0.88, 0.32, 0.28, 0.23 and minority 0.23, 0.20, 0.11, 0.09, 0.08; V3, majority 0.89, 0.35, 0.33, 0.32, 0.26 and minority 0.30, 0.28, 0.25, 0.22, 0.16.", "The electrons with a U may settle in several states, and this is the lowest that a search found in this cell.", "The band gap is direct, at the zone-boundary point k = (1, 0, 0). Both edges of the gap belong to the majority spin. The conduction bands are as low at the zone-boundary point k = (1, 0, −0.5), to within 0.01 eV. Here k is in the reciprocal axes of the conventional cell."]}, "run_times": {"relaxation_and_ground_state": ["The learned potential PET-OMat, first guess at the structure, which DFT may not use (24 atoms): 8 s on 4 vCPUs (Intel Xeon).", "r²SCAN+U single point, 35 runs (spin-polarised): from 18 s (24 atoms, 32 k-points) to 3.1 min (96 atoms, 32 k-points) on 16 vCPUs, summing to 24 min.", "r²SCAN+U single point, 3 runs (24 atoms, light settings): from 23 s (50 k-points) to 32 s (16 k-points, spin-polarised) on 4 vCPUs (AMD EPYC), summing to 80 s.", "r²SCAN+U search for the lowest filling of the orbitals, 2 runs (24 atoms, 9 k-points, spin-polarised, light settings): 31 s to 2.3 min each on 4 vCPUs (AMD EPYC).", "r²SCAN+U relaxation, 4 runs (spin-polarised): from 64 s (24 atoms, 50 k-points, 8 steps) to 7.7 min (96 atoms, 3×3×3 k-mesh, 6 steps) on 16 vCPUs (AMD EPYC), summing to 14 min.", "r²SCAN+U single point with band energies, 2 runs (24 atoms, 128 k-points, spin-polarised): 53 s (bands at 30 k-points) and 79 s (bands at 121 k-points) on 16 vCPUs (AMD EPYC).", "Together these used 11 vCPU-hours."]}}